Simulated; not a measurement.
{"formula": "BaEu2I6", "space_group": "P-31m", "property": "relaxed structure and formation energy", "method": {"name": "r²SCAN+rVV10", "program": "our DFT code"}, "notes": ["A learned potential took the relaxation's first steps, and DFT finished it. No distortion of lower symmetry was looked for, except any that an order of spins or orbitals brings, so the crystal may be unstable against one.", "The values with spin–orbit coupling rest on a further run, with no atom moved and the spins started along c. All the others leave it out. In our tests on six compounds, our DFT code and VASP differed by 0.01 eV per atom on average in the coupling's effect on the formation energy.", "The hull is built from a list of measured and predicted phases of these elements, in the same method. Most of those were relaxed by a learned potential and then loosely by DFT, which in a few left the potential's cell as it was.", "The formation energy is relative to bcc Ba, distorted bcc Eu (antiferromagnetic in r²SCAN+rVV10) and solid I₂.", "r²SCAN can make the volume of a compound of divalent Eu 5% too small.", "With spin–orbit coupling a gap in r²SCAN+rVV10 is usually too narrow, so it needn't be nearer the real one than the gap without.", "r²SCAN+rVV10 can choose the wrong magnetic order, or give one to a crystal that really has none."], "caution": "Some of these results are doubtful; see the notes after them.", "values": {"formation_energy_eV_per_atom": -1.879, "energy_above_hull_meV_per_atom": 57, "cohesive_energy_eV_per_atom": 3.63, "band_gap_eV": 1.35, "gap_is_direct": false, "least_direct_gap_eV": 1.38, "density_g_per_cm3": 4.68, "volume_Å3_per_atom": 47.45, "magnetic_order": "ferromagnetic", "kind_of_order_is_decided_in_this_method": false, "net_moment_μB_per_formula_unit": 14.0, "formation_energy_with_spin_orbit_eV_per_atom": -1.858, "band_gap_with_spin_orbit_eV": 1.09, "dimensions_of_bonding": 3, "is_polar": false, "nearest_neighbours_Å": {"Eu–I": 3.23, "Ba–I": 3.43}, "neighbours": {"Ba": "6 I at 3.43 Å [BaI₆ octahedron, angles 86 to 94°]", "Eu": "6 I at 3.23 Å [EuI₆ octahedron, angles 86 to 94°]", "I": "2 Eu at 3.23 Å and 1 Ba at 3.43 Å"}, "lowest_mixture_of_other_formulas": [{"formula": "EuI2", "space_group": "Pnma", "share_of_atoms": 0.667, "formation_energy_eV_per_atom": -1.856, "structure_is_from": "the Materials Project"}, {"formula": "BaI2", "space_group": "Pnma", "share_of_atoms": 0.333, "formation_energy_eV_per_atom": -2.096, "structure_is_from": "the Materials Project"}], "energy_above_that_mixture_meV_per_atom": 57}, "structure": {"cell": {"a": 8.18, "c": 7.37}, "sites": [["Ba", "1a", 0, 0, 0], ["Eu", "2d", "1/3", "2/3", 0.5], ["I", "6k", 0.3548, 0, 0.2489]], "relaxed_in": "r²SCAN+rVV10", "before_relaxation": {"source": "a calculated one from the Alexandria database", "space_group": "P-31m", "cell": {"a": 8.288, "c": 7.584}, "sites": [["Ba", "1a", 0, 0, 0], ["Eu", "2d", "1/3", "2/3", 0.5], ["I", "6k", 0.3508, 0, 0.2572]]}}, "notes_on_the_results": {"notes": ["Through its 6 I, Ba shares corners with 12 Eu. Through its 6 I, Eu shares edges with 3 Eu, and corners with 6 Ba.", "Another structure of this formula, one built by analogy in space group Pbcn, lies 5 meV per atom above the crystal, which counts as a tie, and has nearly the same volume.", "The relaxed crystal is itself among the listed phases, one built by analogy.", "The magnetic order is undecided, since the lowest states are too close to rank with confidence.", "The gap depends on the order: in r²SCAN+rVV10 and on the same k-points, another state, with opposed spins and no net moment, has a gap that is 0.10 eV wider.", "The band gap is indirect, from Γ to M. Both edges of the gap belong to the majority spin. The least direct gap within one spin lies at M. r²SCAN puts europium's filled 4f states too high, so the real gap may be much wider than r²SCAN's."], "on_the_method": {"known_error": "On compounds with a large volume per atom in our tests, it missed measured formation enthalpies by 0.06 eV per atom and volumes by 1.7% on average. Its competing phases and elements may have used any of our builds. Put on one zero, their energies agreed within 0.13 meV per atom in nine of ten, but about one magnetic run in fifty ended in another state."}}, "run_times": {"relaxation_and_ground_state": ["The learned potential PET-OMat, first guess at the structure, which DFT may not use (9 atoms): 6 s on 4 vCPUs (AMD EPYC).", "Our DFT code, r²SCAN+rVV10 single point, 7 runs (spin-polarised): from 15 s (9 atoms, 3×3×3 k-mesh, light settings) to 59 s (9 atoms, 4×4×4 k-mesh, light settings) on 4 vCPUs (Intel Xeon), summing to 3.4 min.", "Our DFT code, r²SCAN+rVV10 single point, 5 runs (spin-polarised, light settings): from 9 s (18 atoms, 12 k-points) to 42 s (36 atoms, 16 k-points) on 16 vCPUs, summing to 90 s.", "Our DFT code, r²SCAN+rVV10 relaxation, 4 runs (spin-polarised): from 21 s (9 atoms, 3×3×3 k-mesh, 6 steps) to 42 s (18 atoms, 75 k-points, 2 steps) on 16 vCPUs (Intel Xeon), summing to 1.9 min.", "Our DFT code, r²SCAN+rVV10 single point with band energies, 3 runs (9 atoms, 150 k-points, spin-polarised): from 15 s (bands at 23 k-points) to 31 s (bands at 22 k-points) on 16 vCPUs, summing to 77 s.", "Our DFT code, r²SCAN+rVV10 single point with band energies (9 atoms, 3×3×3 k-mesh, bands at 13 k-points, spin-polarised): 33 s on 4 vCPUs (Intel Xeon).", "Our DFT code, r²SCAN+rVV10+SOC single point with band energies, 2 runs (9 atoms, 3×3×3 k-mesh): 35 s (bands at 13 k-points) and 41 s (with a search for the band edges over many further k-points) on 16 vCPUs (Intel Xeon).", "Together these used 1.9 vCPU-hours."]}}